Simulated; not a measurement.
{"formula": "LiV5Cl12", "space_group": "C2/m", "property": "magnetic ordering temperature, exchange couplings and magnons", "method": {"name": "r²SCAN linear response, with a classical Monte Carlo", "program": "The DFT code and UppASD 6.0.2"}, "notes": ["These values belong to the calculated collinear order, which may well not be the real one, and another order would have others.", "The spins are turned slightly, with all the electrons free to relax, and the energy is mapped on E = −Σ J e·e over pairs of unit vectors, so a positive J favours parallel spins.", "The response leaves out the U with which the crystal was relaxed.", "The model leaves out anisotropy, which can hold a collinear order against a small gain.", "The Curie–Weiss temperature is much rougher than an ordering temperature, and can have the wrong sign where couplings compete.", "A coupling's neighbours are the number of such pairs that an atom of its first site has, on average.", "An element's sites are numbered as they come in the structure.", "The remaining notes are on the crystal's structure and ground state.", "A non-collinear magnetic order, of which none was calculated, may be lower.", "r²SCAN+U+rVV10 can choose the wrong magnetic order, or give one to a crystal that really has none."], "caution": "Some of these results are doubtful; see the notes after them.", "values": {"curie_temperature_K": null, "mean_field_temperature_K": null, "curie_weiss_temperature_K": -147, "model_keeps_the_order": false, "magnon_bandwidth_meV": null, "mean_spins_with_what_they_induce_μB": {"V1": 2.89, "V2": 2.57, "V3": 2.88}, "chief_couplings": [{"pair": "V2–V2", "distance_Å": 3.56, "neighbours": 1, "spins": "parallel", "J_meV": 13.2}, {"pair": "V2–V2", "distance_Å": 3.58, "neighbours": 2, "spins": "parallel", "J_meV": 6.0}, {"pair": "V1–V3", "distance_Å": 3.57, "neighbours": 6, "spins": "opposed", "J_meV": -12.8}, {"pair": "V3–V3", "distance_Å": 3.57, "neighbours": 3, "spins": "parallel", "J_meV": -10.7}, {"pair": "V2–V3", "distance_Å": 6.16, "neighbours": 4, "spins": "parallel", "J_meV": 0.16}]}, "structure": {"cell": {"a": 6.171, "b": 10.734, "c": 11.778, "beta": 79.97}, "sites": [["Li", "2a", 0, 0, 0], ["V", "2d", 0, 0.5, 0.5], ["V", "4g", 0, 0.3342, 0], ["V", "4h", 0, 0.1666, 0.5], ["Cl", "4i", 0.2046, 0, 0.3799], ["Cl", "4i", 0.3852, 0, 0.8831], ["Cl", "8j", 0.2069, 0.3328, 0.3799], ["Cl", "8j", 0.1326, 0.1714, 0.117]], "relaxed_in": "r²SCAN+U+rVV10 (U = 1 eV on V)", "starting_structure": "a guess, made by putting other elements into another crystal's structure, and relaxing or resizing it with learned potentials"}, "ground_state": {"method": "r²SCAN+U+rVV10", "program": "dft", "energy_above_hull_meV_per_atom": 1, "magnetic_order": "ferrimagnetic", "kind_of_order_is_decided_in_this_method": false}, "notes_on_the_results": {"notes": ["An oxide or a halide without a gap is often a false metal, whose couplings can be far from the real crystal's.", "In this calculation it is a metal.", "All of one atom's couplings add up to: V1 +77.0, V2 +26.0, V3 +7.59 meV. In such a sum each counts as positive where it favours this order. The model fades them out between 12 and 24 Å, and each sum is of the faded ones, though the chief couplings are given whole. In the model, parallel spins lie 31 meV per spin above this order, with the structure held.", "Cooled in UppASD, the model ends in a spiral or canted state, 2.3 meV per spin below this order. That gain is 13.8% of the cooled state's energy. In that state the V3–V3 pairs at 3.57 Å that are parallel in this order have a mean cosine of −0.31, and the V1–V3 pairs at 3.57 Å that are opposed in this order have a mean cosine of −0.59.", "In a classical Monte Carlo (UppASD) the cooled state orders at 49 K, against 159 K in mean field. Since that state isn't the collinear order that was calculated, neither of its temperatures is given as a value. Couplings from small turns may not hold so far from the calculated order, so they suggest only that turning some spins would lower it. In one direction its order has next to no stiffness, since its layers or chains are hardly coupled or since couplings cancel, and a lone layer or chain of such spins never quite orders. So the Monte Carlo's figure is only an estimate: the temperature at which the order spreads across the finite sample that was simulated, or across one of its layers. Whether and where the real crystal orders would depend on its anisotropy and on quantum fluctuations, which are left out. In a ferrimagnet the Curie–Weiss temperature describes only the susceptibility far above the transition, and says little about the transition itself.", "The response is on a k-mesh of 256 points, with a smearing of 0.1 eV.", "A metal's distant couplings converge slowly. In our test on 142 metals of up to 16 atoms, by the force theorem, a k-mesh 1.5 times as fine, with the couplings faded out by 36 Å, changed the mean-field temperature by a median 1%. It changed those stiffnesses and magnon speeds that we would give as values by a median 3%, and one in ten by over 14%, and it reversed the order's stability against small turns in 9 of the metals.", "The remaining notes are on the crystal's structure and ground state.", "The magnetic order is undecided, since the lowest states are too close to rank with confidence.", "The ground state's Fermi level lies about 0.1 eV below a gap of about 2.5 eV, with 1 hole between them for every 18 atoms.", "The crystal comes out as a metal with its U, which suits insulators: a U favours moments, and an order of charges or orbitals that would open a gap can be missed."]}, "run_times": {"this_property": ["r²SCAN single point (18 atoms, 45 k-points, spin-polarised, light settings): 20 s on 16 vCPUs (Intel Xeon).", "r²SCAN single point with exchange couplings (18 atoms, 256 k-points, spin-polarised): 12 min on 16 vCPUs (Intel Xeon).", "UppASD, classical Heisenberg Monte Carlo temperature scan with the model's ground state (5 spins and 1,926 couplings per cell, supercells of some thousands of spins): 7.2 min on 2 vCPUs (AMD EPYC).", "Together these used 3.6 vCPU-hours."]}}